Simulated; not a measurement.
{"formula": "Fe3Co", "space_group": "C2/m", "property": "electric field gradients and quadrupole couplings", "method": {"name": "r²SCAN", "program": "dft", "known_error": "In our tests on 74 crystals, none a known magnet or with a U, 83 quadrupole couplings lay typically 10% from the measured ones, but small ones can be far off, and in four salts with nearly degenerate d orbitals Fe's Mössbauer splittings were mostly 1.6 to 3 times too large."}, "notes": ["The gradients are for atoms at rest. Vzz is the tensor's principal value of largest size. A coupling is the size of eQVzz/h, for the isotope's tabulated quadrupole moment Q (Stone, IAEA, INDC(NDS)-0833, 2021). A site's number counts its element's sites in the structure's order.", "The gradients are those of the magnetic state, whose order, uneven filling of the orbitals or slight distortion can give a site a gradient or an asymmetry that the structure's symmetry forbids. Where it makes a site's atoms differ, the largest is given. An NQR line leaves out the hyperfine field of that order, which would split it.", "The remaining notes are on the crystal's structure and ground state.", "r²SCAN puts the magnetic metals Cr, Fe and Co too low in energy beside many of their compounds, so one that has been made can seem unstable, most of all where that element is among its competing phases.", "r²SCAN can give a metal moments that are too large, or that the real one lacks, and can choose the wrong order."], "caution": "Some of these results are doubtful; see the notes after them.", "structure": {"cell": {"a": 8.516, "b": 4.018, "c": 5.696, "beta": 109.65}, "sites": [["Fe", "2a", 0, 0, 0], ["Fe", "2c", 0, 0, 0.5], ["Fe", "4i", 0.2501, 0, 0.3704], ["Fe", "4i", 0.4978, 0, 0.753], ["Co", "4i", 0.2496, 0, 0.875]], "relaxed_in": "r²SCAN", "starting_structure": "a calculated one from the Alexandria database"}, "values": {"sites": {"Fe1": {"Vzz_1e21_V_per_m2": 2.02, "asymmetry": 0.44}, "Fe2": {"Vzz_1e21_V_per_m2": 1.46, "asymmetry": 0.41}, "Fe3": {"Vzz_1e21_V_per_m2": -1.57, "asymmetry": 0.03}, "Fe4": {"Vzz_1e21_V_per_m2": 1.16, "asymmetry": 0.06}, "Co": {"Vzz_1e21_V_per_m2": -1.16, "asymmetry": 0.45, "Vzz_axis": "at 42° to its shortest bond (to Fe)", "isotope": "59Co", "quadrupole_coupling_size_MHz": 11.8, "highest_NQR_line_MHz": 2.47}}}, "ground_state": {"method": "r²SCAN", "program": "dft", "energy_above_hull_meV_per_atom": 29, "magnetic_order": "ferromagnetic"}, "notes_on_the_results": {"notes": ["By Löwdin's projections, Co's d orbitals hold 7.74 electrons, and dxy + dx²−y² − (dxz + dyz)/2 − dz² is −0.03, with z along the axis of Vzz. These counts move charge from anions to cations, so they compare only between sites with like neighbours, and to about 0.03 electron. A positive imbalance makes Vzz more positive, but uneven p orbitals, which aren't counted, often outweigh it.", "At Fe1, Fe2, Fe3 and Fe4, a coarser mesh of k-points may change the gradient by up to a quarter, or by 0.04 × 10²¹ V/m² where it is small.", "The remaining notes are on the crystal's structure and ground state.", "Another structure of this formula, one from the Materials Project in space group P4/mmm, lies 23 meV per atom below the crystal."]}, "run_times": {"this_property": ["r²SCAN single point with electric field gradients, 2 runs (8 atoms, spin-polarised): 1.7 min (2,112 k-points) and 3.8 min (4,320 k-points) on 16 vCPUs (AMD EPYC).", "r²SCAN single point (8 atoms, 972 k-points, spin-polarised): 50 s on 16 vCPUs (AMD EPYC).", "Together these used 1.7 vCPU-hours."]}}